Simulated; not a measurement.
{"material": "amorphous Ge₀.₆Al₀.₄O₁.₈ on GaN", "family": "amorphous insulators on GaN and silicon carbide", "design": {"channel": "GaN", "host": "Ge", "guest": "Al", "share": 0.4, "nitrogen": 0}, "what": "band alignment of amorphous Ge₀.₆Al₀.₄O₁.₈ on GaN(0001)", "method": "The line-up is the mean of 10 stacks in r²SCAN, and the insulator's edges are the median of 6 vibrating cells in dielectric-dependent PBE0. All were quenched with the learned potential PET-MAD. The channel's edges are HSE06's, with spin–orbit coupling. The code is our DFT code, but for the channel's lattice and spin–orbit shift and the permittivity, which are VASP's. The interfaces are abrupt, with no interlayer. A stack has a gap if r²SCAN gives it over 0.3 eV at its one k-point. The others are averaged in, and the barriers are unsound if they are the majority. The optical permittivity is from r²SCAN in VASP.", "check_against_measurements": {"summary": "Barriers for holes were compared with 18 photoemission values from three groups, mostly of simple oxides on GaN. A change of insulator within one group's values was 0.63 eV off, against 1.03 eV for predicting no change, but among the metal oxides alone it was hardly better than predicting no change. Barriers for electrons failed the same check (1.6 eV off, no better than no change), and oxynitrides, the interface's own dipole and the other properties are unchecked.", "properties": {"barrier for holes": {"bar": "missed, with an error in a change of 0.63 eV, where 0.5 was allowed and predicting no change gives 1.03", "least_change_taken_as_resolved": "0.65 eV"}}, "failed": {"barrier for electrons": "an error in a change of 1.63 eV, against a bar of 0.50 and 1.60 for predicting no change"}}, "known_limit": "Against 12 measured cases on GaN and SiC, ten of this method's conduction edges were within about 0.8 eV, as often high as low. MgO's was about 3 eV too low, and that of an oxide of Al and Ti 1.5 eV too high. So a change in the barrier for electrons between insulators was no better than predicting none.", "caveats": ["By our own rule, a cell is partly crystallised if its cations' strongest Bragg peak is over half a perfect crystal's. Glassy ones have 0.15 to 0.4 of it, and some lie between.", "The hybrid's gaps of these glasses can miss those of real films by about 2 eV either way. Silica's is 9.9 eV against a measured 8.9 (Afanas'ev and Stesmans, 2000), and MgO's barriers on GaN are 2.3 eV for holes and 0.1 for electrons, against a measured 1.2 and 2.8 (Supardan and colleagues, 2019)."], "percent_of_stacks_with_a_gap": 100.0, "channel_gap_ev": 3.154, "values": {"electron_barrier_ev": 1.449, "hole_barrier_ev": 2.061, "insulator_gap_ev": 6.664, "density_g_cm3": 3.219, "optical_permittivity": 2.498}, "standard_errors_of_sampling": {"electron_barrier_ev": 0.145, "hole_barrier_ev": 0.128, "insulator_gap_ev": 0.145, "density_g_cm3": 0.047, "optical_permittivity": 0.027}, "partly_crystallised_but_counted_with_the_rest": {"stacks": "0 of 10", "cells_of_the_glass": "0 of 6"}, "definitions": "The barrier for holes is the channel's valence edge less the insulator's, and that for electrons is the insulator's conduction edge less the channel's. By our own rule, the glass's valence edge passes over one filled level for every 20 anions, which in oxides usually puts it 0.2 to 0.7 eV under the highest, and with nitrogen can put it further. Its conduction edge passes over up to as many empty levels that are spread over fewer than ten atoms.", "run_times": ["r²SCAN and HSE06 on the channel's crystal in our DFT code (4 atoms): 11 s on 16 vCPUs (Intel Xeon).", "melt, quench and vibrations of the glass with PET-MAD, 6 runs (112 atoms): 2,410 to 2,509 s each on 4 vCPUs (AMD EPYC).", "r²SCAN relaxation of the glass in our DFT code, 6 runs (112 atoms): 117 to 485 s each on 16 vCPUs (AMD EPYC, Intel Xeon).", "levels of the glass in our DFT code, once with HSE06 and twice with dielectric-dependent PBE0, 6 runs (112 atoms): 287 to 1,444 s each on 16 vCPUs (AMD EPYC, Intel Xeon).", "melt and quench of the insulator on the channel with PET-MAD, 10 runs (303 atoms): 729 to 2,668 s each on 16 vCPUs (AMD EPYC, Intel Xeon).", "r²SCAN relaxation of the stack in our DFT code, 10 runs (393 atoms): 358 to 1,176 s each on 16 vCPUs (AMD EPYC, Intel Xeon)."]}